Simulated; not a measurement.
{"formula": "Ba2PtCuAl4", "space_group": "Amm2", "property": "relaxed structure and formation energy", "method": {"name": "r²SCAN", "program": "dft", "known_error": "On alloys and other crystals with few anions or none in our tests, it missed measured formation enthalpies by 0.05 eV per atom and volumes by 1.5% on average. Its competing phases and elements may have used any of our builds. Put on one zero, their energies agreed within 0.13 meV per atom in nine of ten, but about one magnetic run in fifty ended in another state."}, "notes": ["A learned potential took the relaxation's first steps, and DFT finished it. No distortion of lower symmetry was looked for, except any that an order of spins or orbitals brings, so the crystal may be unstable against one.", "The values with spin–orbit coupling rest on a further run, with no atom moved. All the others leave it out.", "The hull is built from a list of measured and predicted phases of these elements, in the same method. Most of those were relaxed by a learned potential and then loosely by DFT, which in a few left the potential's cell as it was.", "In our tests the cohesive energies of 22 transition metals missed by 0.4 eV per atom on average, and a compound carries its elements' errors in proportion.", "The states at the Fermi level are averaged over about 0.1 eV.", "A label such as Ba1 counts that element's sites, in the structure's order.", "The formation energy is relative to bcc Ba, fcc Pt, fcc Cu and fcc Al.", "Our list of phases has no other structure of this formula, so none was compared."], "values": {"formation_energy_eV_per_atom": -0.581, "energy_above_hull_meV_per_atom": 7, "cohesive_energy_eV_per_atom": 4.08, "band_gap_eV": 0.0, "states_at_fermi_level_per_eV_per_atom": 0.5, "unenhanced_sommerfeld_coefficient_mJ_per_K2_per_mol_of_atoms": 1.18, "density_g_per_cm3": 5.52, "volume_Å3_per_atom": 24.1, "magnetic_order": "none", "formation_energy_with_spin_orbit_eV_per_atom": -0.576, "band_gap_with_spin_orbit_eV": 0.0, "states_at_fermi_level_with_spin_orbit_per_eV_per_atom": 0.51, "dimensions_of_bonding": 3, "is_polar": true, "nearest_neighbours_Å": {"Cu–Al": 2.5, "Pt–Al": 2.55, "Ba–Pt": 3.31, "Ba–Cu": 3.34}, "neighbours": {"Ba1": "3 Pt (1 at 3.31 and 2 at 3.60 Å), 10 Al (2 at 3.61, 4 at 3.63 and 4 at 3.84 Å) and 4 Ba (2 at 3.80 and 2 at 4.23 Å)", "Ba2": "3 Cu (1 at 3.34 and 2 at 3.57 Å), 10 Al (6 at 3.63 and 4 at 3.80 Å) and 4 Ba (2 at 3.80 and 2 at 4.23 Å)", "Pt": "6 Al (2 at 2.55 and 4 at 2.56 Å) and 3 Ba (1 at 3.31 and 2 at 3.60 Å)", "Cu": "6 Al (2 at 2.50 and 4 at 2.56 Å) and 3 Ba (1 at 3.34 and 2 at 3.57 Å)", "Al1": "1 Cu at 2.50 Å, 2 Pt at 2.56 Å, 3 Al (1 at 2.75 and 2 at 2.76 Å) and 5 Ba (1 at 3.61, 2 at 3.63 and 2 at 3.84 Å)", "Al2": "1 Pt at 2.55 Å, 2 Cu at 2.56 Å, 3 Al (1 at 2.69 and 2 at 2.76 Å) and 5 Ba (3 at 3.63 and 2 at 3.80 Å)"}, "lowest_mixture_of_other_formulas": [{"formula": "BaPtAl2", "space_group": "Cmcm", "share_of_atoms": 0.5, "formation_energy_eV_per_atom": -0.858, "structure_is_by_analogy": true}, {"formula": "BaCuAl2", "space_group": "Cmcm", "share_of_atoms": 0.5, "formation_energy_eV_per_atom": -0.318, "structure_is_by_analogy": true}], "energy_above_that_mixture_meV_per_atom": 7}, "structure": {"cell": {"a": 7.318, "b": 4.233, "c": 12.447}, "sites": [["Ba", "2a", 0, 0, 0], ["Ba", "2b", 0.5, 0, 0.082], ["Pt", "2a", 0, 0, 0.2661], ["Cu", "2b", 0.5, 0, 0.8134], ["Al", "4c", 0.1881, 0, 0.7321], ["Al", "4c", 0.3161, 0, 0.3528]], "relaxed_in": "r²SCAN", "before_relaxation": {"source": "a calculated one from the Open Quantum Materials Database", "space_group": "Amm2", "cell": {"a": 7.364, "b": 4.244, "c": 12.405}, "sites": [["Ba", "2a", 0, 0, 0], ["Ba", "2b", 0.5, 0, 0.0844], ["Pt", "2a", 0, 0, 0.2682], ["Cu", "2b", 0.5, 0, 0.8146], ["Al", "4c", 0.1887, 0, 0.7305], ["Al", "4c", 0.3152, 0, 0.3572]]}}, "notes_on_the_results": {"notes": ["No moments survive from a start with parallel spins."]}, "run_times": {"relaxation_and_ground_state": ["The learned potential PET-MAD, first guess at the structure, which DFT may not use (8 atoms): 11 s on 4 vCPUs (AMD EPYC).", "r²SCAN single point, 4 runs (8 atoms): from 10 s (162 k-points, light settings) to 27 s (480 k-points) on 4 vCPUs (AMD EPYC), summing to 70 s.", "r²SCAN relaxation (8 atoms, 225 k-points, 5 steps): 11 s on 16 vCPUs (AMD EPYC).", "r²SCAN single point with band energies (8 atoms, 240 k-points, bands at 208 k-points): 14 s on 16 vCPUs (AMD EPYC).", "r²SCAN single point with density of states (8 atoms, 96 k-points, 768-point k-mesh for the density of states): 20 s on 4 vCPUs (AMD EPYC).", "r²SCAN+SOC single point with density of states (8 atoms, 96 k-points, 768-point k-mesh for the density of states): 34 s on 16 vCPUs (AMD EPYC).", "Together these used 22 vCPU-minutes."]}}